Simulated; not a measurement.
{"material": "amorphous SiO₂/largely crystalline HfO₂ with an oxide layer of 75% B and 25% Lu", "family": "dipole layers between amorphous silica and largely crystalline hafnia", "design": {"dopant": "Lu", "codopant": "B", "share": 75}, "added_cations_1e14_per_cm2": {"B": 5.44, "Lu": 1.81}, "method": "Learned potentials made this structure. NEP89 quenched the two films, and PET-MAD relaxed them, and then, with every mass set to 25 u, melted the middle of the stack at 5000 K, held it at 3200 K for 4.5 ps, cooled it to 1400 K in 9 ps and then to 100 K, and relaxed it. r²SCAN at 500 eV (PAW, Γ point, dipole correction) then relaxed it for up to 12 steps, towards 0.12 eV/Å. Atoms tagged 0 stayed where the potentials put them, and those tagged 2 moved as one body. The undoped stacks' and crystalline oxides' values were calculated beforehand in the DFT code, with the same PAW files. A threshold shift is the vacuum step of a blank, which is the same stack with a layer of HfO₂, less this stack's.", "check_against_measurements": "This method missed its check: for six elements, differences between mean shifts were 0.32 V off, where 0.25 was allowed and predicting no change gives 0.44. That supports a large change's direction, and not its size. The other quantities are unchecked. No measured shift was compared for B. No measured shift was compared for Lu.", "limits": "There is no silicon channel, gate metal or fixed charge, and the layer was put at the interface by hand. The potentials have no explicit long-range electrostatics. PET-MAD's energies favour large dipoles more than r²SCAN's do, so it probably exaggerates differences between layers. The slab's free faces can set its gap. The melt's height is fixed by an assumed volume for each oxide, which the added thickness mostly repeats.", "note": "This is one small glass. Its step scatters from glass to glass by 0.6 to 1.2 V, depending on the layer, so only the mean of many is a prediction. A state's shares are as the DFT code divides it among the atoms, and another division would give other shares.", "zero_of_the_shifts": "The blank only adds HfO₂ to HfO₂, which should shift nothing, yet its vacuum step lies 0.26 ± 0.05 V from that of the stack with no layer, for an unknown cause. So the zero of these shifts is unsure by about that much, and those from the blank were mostly more negative than the measured ones. This layer's mean shift is negative from the blank and positive from the stack with no layer, so the calculation doesn't show which way it moves a threshold.", "threshold_shift_of_all_cells_V": {"mean": -0.133, "standard_error": 0.079, "cells": 128, "mean_from_the_stack_with_no_layer": 0.132}, "r2SCAN": {"vacuum_step_hafnia_less_silica_eV": -0.228, "slab_gap_eV": 4.239, "highest_filled_state_shares": {"Si": 0.0, "O": 0.95, "Hf": 0.05, "B": 0.0, "Lu": 0.0}, "lowest_empty_state_shares": {"Si": 0.0, "O": 0.36, "Hf": 0.63, "B": 0.01, "Lu": 0.0}, "threshold_shift_V": -0.394, "largest_force_left_eV_per_angstrom": 0.08, "dopants": {"B": {"effective_coordination_number": 3.13, "oxygen_bond_angstrom": 1.392, "share_of_its_oxygens_on_Si": 0.37, "share_of_its_oxygens_on_Hf": 0.68}, "Lu": {"effective_coordination_number": 4.61, "oxygen_bond_angstrom": 2.155, "share_of_its_oxygens_on_Si": 0.5, "share_of_its_oxygens_on_Hf": 0.62}}, "Si_O_Si_bridges": 41, "oxygens_on_one_Si": 14, "O_O_bonds": 0}, "structure_from_the_learned_potentials": {"cell_angstrom": [10.5, 10.5, 29.0], "elements": "Si O O Si Si O O O O Si O O O Si O Si O Si O O O O Si O Si Si Si Si O O Si O O O Si Si Si Si O O O O Si O O O Si O O O O O O O O Si O O O O O O O O O Si O Si O Si O Si O O O Hf O O Hf O Hf Hf Hf O O Hf Hf O Hf O O O Hf O Hf O O O O O Hf Hf O O Hf O Hf O O O O O O Hf Hf O O Hf O O O O O Hf O Hf O O O Hf O Hf O O O Hf Hf O O Hf O O O O O O O B O O O O O Lu B O O B Lu O B B O B", "tags": "01111010111010101101110001110011001101001000010100111111110111100010000121221121212121122221121111212221221111211112212212112222221221121211212111111111111111111111", "positions_angstrom": [[6.169, 8.598, 8.565], [0.638, 0.176, 11.575], [9.724, 3.127, 9.891], [9.701, 10.093, 11.074], [8.782, 5.124, 13.718], [3.147, 6.063, 6.806], [3.184, 5.434, 10.817], [7.966, 6.501, 6.062], [5.54, 8.134, 9.997], [6.043, 8.8, 14.136], [9.594, 8.477, 15.807], [3.481, 0.656, 8.225], [7.001, 3.101, 15.534], [1.668, 5.991, 7.496], [6.143, 8.246, 12.613], [1.436, 3.488, 6.196], [1.383, 1.176, 13.882], [1.358, 1.43, 12.288], [7.749, 8.847, 8.756], [1.878, 5.996, 13.44], [4.998, 1.162, 10.248], [1.627, 7.51, 11.398], [9.06, 3.06, 6.542], [9.16, 4.525, 7.187], [2.323, 1.757, 8.413], [10.225, 3.918, 11.214], [4.433, 4.989, 11.715], [1.803, 6.186, 10.499], [2.502, 4.258, 5.183], [5.231, 5.897, 5.406], [8.715, 7.805, 9.532], [9.122, 4.465, 12.268], [0.892, 1.212, 8.935], [1.892, 6.64, 8.975], [6.298, 7.39, 11.241], [10.421, 7.432, 14.919], [6.396, 6.218, 6.549], [1.999, 7.563, 12.969], [6.425, 4.864, 7.487], [9.197, 1.808, 7.576], [8.929, 0.882, 14.337], [5.918, 7.503, 7.405], [6.14, 3.351, 6.91], [2.119, 2.193, 6.861], [5.834, 2.175, 7.979], [2.934, 2.75, 9.565], [3.899, 4.96, 5.833], [5.693, 5.911, 11.423], [10.445, 3.09, 5.602], [4.702, 3.563, 6.161], [3.299, 8.402, 13.269], [2.927, 1.488, 11.864], [0.571, 5.176, 10.713], [0.85, 8.335, 13.889], [9.431, 4.267, 14.953], [3.903, 2.224, 10.788], [4.75, 3.44, 11.39], [9.091, 0.645, 9.997], [7.493, 2.953, 6.027], [4.01, 5.024, 13.267], [7.837, 7.141, 10.744], [9.862, 8.678, 10.288], [0.628, 2.872, 12.109], [9.209, 6.753, 8.393], [0.376, 6.528, 6.575], [5.028, 0.92, 8.644], [8.72, 9.957, 12.364], [9.854, 1.72, 9.058], [5.696, 10.062, 8.144], [9.309, 6.097, 6.945], [1.32, 4.409, 7.556], [6.468, 4.613, 15.23], [7.449, 10.024, 21.999], [9.16, 7.595, 17.996], [2.196, 2.289, 23.764], [5.7, 3.66, 22.289], [10.064, 4.421, 18.167], [4.914, 4.842, 15.658], [3.951, 6.244, 23.392], [2.078, 8.701, 20.114], [2.199, 3.659, 22.291], [5.546, 9.8, 18.53], [9.199, 8.91, 22.292], [6.037, 1.025, 19.564], [5.702, 5.098, 23.815], [4.141, 2.195, 19.65], [0.356, 7.286, 19.658], [7.448, 7.498, 21.808], [0.451, 6.245, 23.392], [0.446, 7.497, 21.807], [9.199, 7.54, 23.765], [5.921, 8.703, 20.177], [2.131, 9.783, 18.22], [5.701, 10.349, 23.815], [0.758, 2.675, 18.699], [6.598, 8.107, 17.857], [8.615, 9.887, 17.345], [5.119, 6.13, 18.933], [2.196, 7.539, 23.767], [4.153, 1.524, 15.4], [2.198, 8.909, 22.293], [7.451, 6.245, 23.391], [3.944, 7.497, 21.808], [5.982, 0.344, 16.519], [0.449, 0.996, 23.389], [0.449, 10.023, 22.001], [8.083, 0.914, 16.245], [1.956, 6.066, 19.81], [4.404, 3.102, 17.934], [9.289, 5.938, 19.972], [0.445, 2.247, 21.805], [4.031, 8.436, 18.157], [7.681, 2.198, 17.829], [7.294, 2.642, 19.722], [7.669, 7.457, 19.559], [9.199, 10.348, 23.815], [3.943, 2.247, 21.806], [5.19, 6.761, 17.015], [0.451, 4.774, 22.002], [2.2, 10.348, 23.816], [9.682, 2.196, 16.555], [5.697, 2.29, 23.76], [2.271, 3.052, 19.899], [3.603, 7.096, 19.756], [2.202, 5.097, 23.817], [3.95, 0.996, 23.39], [9.196, 2.29, 23.761], [3.95, 4.774, 22.002], [5.697, 7.54, 23.763], [9.2, 3.661, 22.289], [5.622, 3.525, 20.236], [7.45, 0.997, 23.388], [3.949, 10.023, 22.002], [9.309, 3.397, 20.124], [2.293, 9.852, 16.299], [5.699, 8.911, 22.291], [3.627, 3.304, 16.214], [7.445, 2.249, 21.805], [0.825, 0.734, 18.634], [8.438, 3.928, 16.945], [9.2, 5.099, 23.815], [9.168, 8.6, 20.214], [7.45, 4.776, 21.999], [3.731, 0.385, 18.79], [2.349, 3.995, 14.607], [5.601, 7.763, 15.254], [5.033, 10.161, 14.391], [1.82, 6.908, 16.849], [7.142, 5.125, 13.829], [1.748, 2.94, 16.918], [7.473, 9.604, 14.39], [1.337, 7.794, 17.836], [9.422, 6.6, 13.938], [0.507, 2.793, 15.05], [9.137, 4.667, 19.323], [0.902, 6.549, 15.867], [3.074, 6.392, 16.863], [8.418, 10.326, 13.65], [2.766, 10.1, 14.398], [7.139, 5.526, 16.428], [9.105, 8.618, 17.086], [2.746, 5.009, 13.796], [7.76, 4.582, 18.817], [5.114, 0.555, 15.484]]}, "structure_after_r2SCAN": {"cell_angstrom": [10.5, 10.5, 29.0], "elements": "Si O O Si Si O O O O Si O O O Si O Si O Si O O O O Si O Si Si Si Si O O Si O O O Si Si Si Si O O O O Si O O O Si O O O O O O O O Si O O O O O O O O O Si O Si O Si O Si O O O Hf O O Hf O Hf Hf Hf O O Hf Hf O Hf O O O Hf O Hf O O O O O Hf Hf O O Hf O Hf O O O O O O Hf Hf O O Hf O O O O O Hf O Hf O O O Hf O Hf O O O Hf Hf O O Hf O O O O O O O B O O O O O Lu B O O B Lu O B B O B", "tags": "01111010111010101101110001110011001101001000010100111111110111100010000121221121212121122221121111212221221111211112212212112222221221121211212111111111111111111111", "positions_angstrom": [[6.169, 8.598, 8.565], [0.792, 0.038, 11.472], [9.726, 3.097, 9.924], [9.819, 10.033, 11.009], [8.975, 4.916, 13.806], [3.147, 6.063, 6.806], [3.406, 5.617, 10.785], [7.966, 6.501, 6.062], [5.592, 8.071, 10.002], [6.276, 8.633, 14.15], [9.763, 8.447, 15.896], [3.481, 0.656, 8.225], [7.27, 2.602, 15.451], [1.668, 5.991, 7.496], [6.311, 8.254, 12.583], [1.436, 3.488, 6.196], [1.581, 0.883, 13.826], [1.48, 1.258, 12.264], [7.749, 8.847, 8.756], [1.846, 5.706, 13.449], [5.041, 1.174, 10.234], [1.486, 7.301, 11.463], [9.06, 3.06, 6.542], [9.16, 4.525, 7.187], [2.323, 1.757, 8.413], [10.383, 3.789, 11.243], [4.533, 5.014, 11.753], [1.909, 6.098, 10.482], [2.502, 4.258, 5.183], [5.231, 5.897, 5.406], [8.743, 7.817, 9.506], [9.394, 4.505, 12.288], [0.892, 1.212, 8.935], [1.892, 6.64, 8.975], [6.396, 7.358, 11.243], [10.498, 7.289, 15.043], [6.396, 6.218, 6.549], [1.987, 7.278, 13.004], [6.425, 4.864, 7.487], [9.197, 1.808, 7.576], [9.225, 0.723, 14.288], [5.918, 7.503, 7.405], [6.14, 3.351, 6.91], [2.119, 2.193, 6.861], [5.834, 2.175, 7.979], [2.979, 2.772, 9.519], [3.899, 4.96, 5.833], [5.85, 5.886, 11.566], [10.445, 3.09, 5.602], [4.702, 3.563, 6.161], [3.347, 8.046, 13.24], [3.008, 1.498, 11.806], [0.921, 4.844, 10.652], [0.913, 8.121, 13.946], [9.666, 3.978, 14.956], [3.958, 2.262, 10.747], [4.806, 3.482, 11.315], [9.142, 0.613, 10.001], [7.493, 2.953, 6.027], [4.041, 4.921, 13.276], [7.922, 7.13, 10.726], [9.951, 8.657, 10.17], [0.63, 2.639, 12.155], [9.209, 6.753, 8.393], [0.376, 6.528, 6.575], [5.028, 0.92, 8.644], [8.872, 9.835, 12.314], [9.854, 1.72, 9.058], [5.696, 10.062, 8.144], [9.309, 6.097, 6.945], [1.32, 4.409, 7.556], [6.701, 4.11, 15.215], [7.9, 9.507, 22.002], [9.38, 7.334, 17.952], [2.646, 1.772, 23.767], [6.15, 3.143, 22.292], [10.417, 4.008, 18.121], [5.147, 4.381, 15.568], [4.402, 5.727, 23.395], [2.518, 8.246, 20.123], [2.65, 3.142, 22.294], [6.035, 9.331, 18.474], [9.649, 8.394, 22.294], [6.497, 0.537, 19.556], [6.153, 4.582, 23.818], [4.551, 1.732, 19.627], [0.82, 6.847, 19.702], [7.898, 6.982, 21.81], [0.902, 5.728, 23.395], [0.897, 6.98, 21.81], [9.65, 7.023, 23.768], [6.338, 8.179, 20.156], [2.561, 9.366, 18.253], [6.152, 9.832, 23.817], [1.116, 2.255, 18.812], [6.896, 7.504, 17.858], [8.438, 9.571, 17.45], [5.263, 5.546, 18.725], [2.647, 7.022, 23.77], [4.261, 1.226, 15.382], [2.649, 8.392, 22.296], [7.902, 5.728, 23.394], [4.395, 6.98, 21.811], [6.093, 0.034, 16.517], [0.9, 0.479, 23.392], [0.9, 9.506, 22.004], [8.195, 0.656, 16.151], [2.398, 5.621, 19.803], [4.634, 2.635, 17.896], [9.771, 5.498, 19.954], [0.896, 1.73, 21.808], [4.419, 7.997, 18.114], [7.856, 1.902, 17.785], [7.704, 2.158, 19.731], [8.092, 6.958, 19.548], [9.65, 9.832, 23.818], [4.393, 1.73, 21.808], [5.433, 6.377, 16.919], [0.902, 4.258, 22.005], [2.651, 9.831, 23.818], [9.864, 1.789, 16.553], [6.147, 1.773, 23.763], [2.69, 2.599, 19.941], [4.04, 6.662, 19.747], [2.653, 4.58, 23.819], [4.4, 0.479, 23.393], [9.647, 1.773, 23.764], [4.4, 4.257, 22.004], [6.148, 7.023, 23.766], [9.65, 3.144, 22.292], [6.048, 3.04, 20.216], [7.901, 0.48, 23.391], [4.399, 9.506, 22.004], [9.759, 2.932, 20.076], [2.633, 9.46, 16.324], [6.149, 8.394, 22.293], [3.774, 2.98, 16.236], [7.896, 1.732, 21.807], [1.254, 0.328, 18.67], [8.738, 3.574, 16.983], [9.651, 4.582, 23.818], [9.61, 8.102, 20.227], [7.901, 4.259, 22.002], [4.192, -0.101, 18.829], [2.475, 3.717, 14.606], [5.983, 7.5, 15.213], [5.15, 9.861, 14.413], [2.063, 6.617, 16.772], [7.351, 4.713, 13.846], [1.933, 2.558, 16.937], [7.651, 9.568, 14.383], [1.699, 7.416, 17.873], [9.417, 6.434, 14.179], [0.67, 2.43, 15.054], [9.557, 4.248, 19.304], [1.005, 6.362, 15.901], [3.295, 6.095, 16.595], [8.637, 10.223, 13.599], [2.898, 9.765, 14.387], [7.357, 5.015, 16.426], [9.163, 8.413, 17.153], [2.788, 4.777, 13.818], [8.157, 4.23, 18.886], [5.207, 0.254, 15.513]]}, "run_times": ["melt and quench of 2 cells with the learned potential PET-MAD, 64 runs (164 atoms): 1,990 to 3,538 s each on 4 vCPUs (AMD EPYC, Intel Xeon).", "r²SCAN relaxation, 128 runs (164 atoms): 103 to 1,039 s each on 16 vCPUs (AMD EPYC, Intel Xeon).", "HSE06 single point, 4 runs (164 atoms): 439 to 869 s each on 16 vCPUs (AMD EPYC, Intel Xeon)."]}